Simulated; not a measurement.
{"formula": "Y2ScAl", "space_group": "P4/mmm", "property": "orbital make-up of the electronic states", "method": {"name": "r²SCAN, with Löwdin's projections of the states", "program": "our DFT code", "known_error": "In our tests on 61 crystals, our DFT code and VASP agreed within 0.05 eV on a centre and 1 point on a share nine times in ten, but another choice of orbitals often changes a share by 10 to 60% of itself, and typically moves a centre by 0.1 eV, or by 0.3 for an early metal's d and 0.7 for a metal's p."}, "notes": ["Our DFT code projects the states on free atoms' orbitals, made orthogonal by Löwdin's method, and our own script averages over energy, so counts and shares are approximate.", "A shell's centre is the mean energy of the middle 80% of its filled states, over all its element's atoms, and its marks are the means around their 10% and 90% points. Its count includes its share of the bonds, so a formally empty shell has one too.", "Energies are from the Fermi level, and states are counted down to −17 eV. A shell may have gaps between its marks, so its centre is a mean and needn't be a level. Weight in a distant band can pull a mark far out, and the centre too.", "Densities of states are of both spins, and are converged to about 5%, except beside narrow peaks and in dips. Those at the Fermi level are averaged over about 0.1 eV, so beside a steep edge they take in its tail.", "The rest of the states lies in shells that aren't named, such as most elements' outer s, or in no orbital, as between the atoms. Most metals' empty p shells aren't projected on, so their neighbours' counts and shares take in part of that weight.", "The d shells of Y and Sc are wide enough to take in part of the neighbours' states, so their weight in the filled states and at the Fermi level can be too high.", "The remaining notes are on the crystal's structure and ground state.", "r²SCAN can give a metal moments that are too large, or that the real one lacks, and can choose the wrong order."], "caution": "The crystal's structure or ground state is in some doubt; see the notes after the results.", "structure": {"cell": {"a": 4.737, "c": 4.593}, "sites": [["Y", "2e", 0, 0.5, 0.5], ["Sc", "1a", 0, 0, 0], ["Al", "1c", 0.5, 0.5, 0]], "relaxed_in": "r²SCAN", "starting_structure": "a calculated one from the Alexandria database"}, "values": {"filled_shells": {"Y 4d": {"electrons_per_atom": 2.2, "centre_eV": -1.25, "lower_mark_eV": -3.5, "upper_mark_eV": -0.2}, "Sc 3d": {"electrons_per_atom": 1.7, "centre_eV": -0.88, "lower_mark_eV": -2.6, "upper_mark_eV": -0.1}, "Al 3p": {"electrons_per_atom": 2.6, "centre_eV": -1.64, "lower_mark_eV": -3.1, "upper_mark_eV": -0.7}}, "states_at_the_fermi_level_per_eV_per_atom": 0.82, "mean_states_per_eV_per_atom_in_ranges_from_the_fermi_level": {"−1.5 to 0 eV": 1.03, "−0.3 to 0 eV": 1.14, "0 to 0.3 eV": 0.79, "0 to 1.5 eV": 1.12}, "shares_at_the_fermi_level_percent": {"Y 4d": 58, "Sc 3d": 28, "Al 3p": 4, "the rest": 10}, "states_at_the_fermi_level_per_eV_per_atom_of_its_element": {"Y 4d": 0.94, "Sc 3d": 0.92, "Al 3p": 0.14}}, "ground_state": {"method": "r²SCAN", "program": "our DFT code", "energy_above_hull_meV_per_atom": 71, "magnetic_order": "antiferromagnetic", "kind_of_order_is_decided_in_this_method": false}, "notes_on_the_results": {"notes": ["Within 1.5 eV of the Fermi level the density of states, per eV and atom and averaged over about 0.1 eV, is highest (1.89) at −1.10 eV. It stays above half of that from −1.28 to −0.73 eV. Within 1.5 eV of the Fermi level it is lowest (0.36) at −0.55 eV.", "The remaining notes are on the crystal's structure and ground state.", "Another structure of this formula, one from Alexandria in space group Imm2, lies 29 meV per atom below the crystal.", "The magnetic order is undecided, since the lowest states are too close to rank with confidence."]}, "run_times": {"this_property": ["Our DFT code, r²SCAN single point with density of states, 2 runs (8 atoms, 256 k-points, 1,372-point k-mesh for the density of states, spin-polarised): 19 to 49 s each on 16 vCPUs (Intel Xeon)."]}}